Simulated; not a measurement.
{"formula": "FrIF4", "space_group": "I4/mcm", "property": "band gap", "method": {"name": "HSE06, without phonons or spin–orbit coupling, but for the values that name the coupling", "program": "dft"}, "notes": ["The change that spin–orbit coupling makes to the gap is from HSE06 made self-consistent with it.", "Coordinates of k are in the reciprocal axes of the conventional cell.", "The remaining notes are on the crystal's structure and ground state.", "Nearly all the compounds of Fr from which the hull is built are copies of like elements' compounds, so a missing competing phase is likelier than usual."], "structure": {"cell": {"a": 6.953, "c": 12.525}, "sites": [["Fr", "4a", 0, 0, 0.25], ["I", "4d", 0, 0.5, 0], ["F", "16l", 0.1461, 0.6461, 0.1154]], "relaxed_in": "r²SCAN", "starting_structure": "a guess, made by putting other elements into another crystal's structure, with its cell estimated from like compounds, by learned potentials and a fit to DFT's volumes"}, "values": {"band_gap_eV": 4.6, "gap_type": "indirect", "valence_top_at": "Γ", "conduction_bottom_at": "zone-boundary point k = (0, 0, 1)", "least_direct_gap_eV": 4.67, "least_direct_gap_at": "zone-boundary point k = (0, 0, 1)", "band_gap_with_spin_orbit_eV": 4.54, "least_direct_gap_with_spin_orbit_eV": 4.64}, "ground_state": {"method": "r²SCAN", "program": "dft", "energy_above_hull_meV_per_atom": 0, "band_gap_eV": 3.56, "band_gap_with_spin_orbit_eV": 3.5, "magnetic_order": "none"}, "notes_on_the_results": {"on_the_method": {"known_error": "In our tests on ten ionic halides to which it gave 4 to 6 eV, HSE06 was 1.1 to 2.6 eV narrower than the measured band gap."}}, "run_times": {"this_property": ["HSE06 single point with band energies (12 atoms, 16 k-points, bands at 3 k-points): 8 s on 16 vCPUs (AMD EPYC).", "HSE06 single point (12 atoms, 16 k-points): 6 s on 16 vCPUs (Intel Xeon).", "HSE06+SOC single point (12 atoms, 16 k-points): 71 s on 32 vCPUs (AMD EPYC).", "Together these used 42 vCPU-minutes."]}}